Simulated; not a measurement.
{"film": "amorphous InGaZnO₄ of low density (5.53 g/cm³)", "defect": "one added H", "series": "Added H atoms in amorphous InGaZnO₄ of low density (5.53 g/cm³), from site to site", "method": "Plane-wave PAW DFT in our DFT code, at the one k-point (¼, ¼, ¼) and at the film's own fixed lattice. r²SCAN found the structures, with the middle of a smooth cutoff at 330 eV in the searches and then at 540 eV. HSE06, DD-PBE0 and HISS are single points at those structures, at 510 eV. DD-PBE0 has 1/ε∞ = 0.292 of exact exchange, by the film's calculated ε∞, and HISS is a double range-separated hybrid. An even number of electrons was relaxed without spin, and then tested for a lower magnetic state in r²SCAN, but in the hybrids only at saddles with a narrow gap. \"HSE06, relaxed\" is no single point, but has each structure converged again in HSE06. At each charge DFT relaxed starting structures about the site, and for a full shell that stayed there a learned potential proposed more. The lowest form at the site was taken, which needn't be the lowest in the cell. Where hops were searched, it then settled, step by step, into any lower minimum that it reaches with its electrons kept, either over less than 0.2 eV or, if that minimum is no hop away, by a way no higher than its lowest hop. Values are for the settled form unless they say otherwise. H was searched throughout one sphere, of radius 3.5 Å about an O, so its forms lie at different places. At +1 it's a hydroxyl. At −1 it was searched as H⁻ on metal, and separately as a hydroxyl beside two electrons that metals trap within 4.2 Å of the H, and a level takes the lower of those in each method unless it says otherwise. That second search mostly began by drawing two metals together as the O between them made way. It had no learned potential, hops or settling, so how fast its form arises is unknown, and charge 0 wasn't started from it. A hop moves an O or H by over 1.5 Å to another site, or changes what an H is bonded to. It keeps any trapped electrons at every minimum and saddle on its way, and in r²SCAN has a barrier back of at least 0.15 eV. Its barrier is r²SCAN's highest saddle over the start, with no zero-point energy or correction for images. Where it has several, those within 0.1 eV of that one were tested too, and some lower ones, as where its prefactor is large. Its rate adds the waiting time over any of them that lengthens the wait by a quarter or more in some method. An untested one may still be the slowest. A rate is along that one way, and counts no time in any minimum but the start. A hop's end may fall further. A single hop may be undone, so these aren't the activation energies of diffusion. Climbing-image nudged elastic bands (NEBs) ran towards the likeliest neighbouring minima. A saddle was sought at each hump, and any that converged was relaxed down both sides, until saddles, or NEBs with no hump, joined the two ends, or a few rounds had run. The lowest hops found are given, with each sort of end in turn. Rates are from harmonic transition-state theory with quantum modes and no thermal expansion, times Skodje and Truhlar's tunnelling factor for a parabolic barrier. A prefactor is one saddle's rate divided by exp(−barrier/kT), so it includes the zero-point energy, which the barrier leaves out. Every method's rate has r²SCAN's prefactor, in which any other mode within 15 cm⁻¹ of zero counts as 15. The modes are the whole cell's, at the lower cutoff. Structures and charges are r²SCAN's. In, Ga and Zn count as bonded to O within 2.65, 2.35 and 2.5 Å, and to H within 2.45, 2.2 and 2.25. A bond to O is broken or made if it passes that by 0.15 Å on both sides. Coordinates are in Å from the O, the vacant site, the H or the middle of two H.", "film's_making": "The film is modelled by 8 cubic, periodic and stoichiometric cells of 168 atoms, with no surface and no hydrogen of their own. A learned potential cooled each from a melt, at 10 K/ps from 1,900 to 700 K, in a swollen box that it then released, which left it less dense, with wider voids. r²SCAN relaxed the cells to zero pressure, though a cube keeps a shear stress of about 1 GPa, and aged them: it put a vacancy (neutral, and +2) or a proton at each O, or a hydride beside each metal atom, relaxed, undid that and relaxed again, and kept any form that was over 0.04 eV lower with no O–O or metal–metal bond. A wider search can still find lower ones. A sputtered or ALD film isn't made so, and its structure may differ.", "known_errors": "At 34 sites r²SCAN's search was repeated with twice the effort and another seed. Of their 50 lowest barriers, 37 stayed within 0.05 eV. The rest moved by a median of 24%, and three several-fold, mostly as the defect began in another form. At the full cutoff and with opposite finite differences, 12 hops' r²SCAN prefactors moved by 0.08 of a decade (root mean square; 20%), but the harmonic approximation itself wasn't tested. Converged again in cells eight times as large, in r²SCAN at the lower cutoff, 61 barriers moved by 0.10 eV (root mean square; 12% of their mean), and most where the defect rearranges the film widely. Nine more had saddles whose filled level lay over r²SCAN's conduction edge or within 0.3 eV of it, and at least four of those ionised. Even with their electrons kept at the defect, the nine fell by 25% on average (17% in HSE06 at those structures), and two by over 75%. At the same structures, 31 r²SCAN barriers differed in VASP by 0.05 eV (root mean square; 6%). Against the RPA at the same structures, 36 barriers of defects with H were on average 12% lower in r²SCAN, and 7 to 8% in HSE06 and DD-PBE0, while HISS's scattered by 12%. For 24 of bare vacancies, the root mean square difference was 5% in HSE06 and DD-PBE0, 10% in r²SCAN and 14% in HISS. ", "lab_check": "We found no measurement of single hops in a film, or of H⁻'s, so only H⁺'s long-range diffusion was tested. For H⁺ in crystalline In₂O₃, HSE06's diffusivity at 450 °C was 6 times the measured one, within our bar of 30 times, but its activation energy was 44% (0.21 eV) too high, which misses our bar of 25%. In amorphous InGaZnO₄, HSE06's diffusivity (a geometric mean of eight cells) was off from four measured ones by a factor of 12 (from the logarithms' root mean square), within the bar of 30, being about 12 times too low at 100 °C and 19 times too high at 400. Its activation energy was 54% (0.44 eV) over the slope through those four, which misses the bar of 25%, and the other methods' were 46 to 68% over. The search was widened after the first comparison, in which HSE06 had a factor of 14 and 61%. The four are from one study, by way of a later paper's figure, of films rich in H whose ratio we took to be 1:1:1, and don't lie on one line: deuterium's slope up to 200 °C is 0.89 eV, and H's from 300 °C is 1.29. In crystalline ZnO, where we set no bar as measured slopes disagree, HSE06's diffusivity at 300 °C was about 85 times two measured ones, which traps may lower. Models of films' anneals and transistors' drift that were built on like calculations have missed their tests against measurements.", "cell": {"atoms": "In24 Ga24 Zn24 O96", "side_Å": 13.11, "film's_density_g/cm³": 5.53}, "site": "cell 1, site 145, an O that was chosen at random, apart from its cell's others", "charges": [{"charge": "+1", "start": {"hydrogen_is": "a hydroxyl", "hydrogen": [{"nearest_O_Å": 0.964, "next_O_Å": 2.44, "between_those_O_Å": 2.59, "nearest_O's_metals": "Ga at 2.12 Å (5 O), In at 2.23 Å (6 O), In at 2.27 Å (5 O)", "Bader_charge_e": 0.59}]}, "search": "13 relaxations at neighbouring places, 40 NEBs and 47 saddles", "hops": [{"hop": "the proton moves to another O", "saddles_on_the_way": 1, "H_moves_Å": [1.5], "film's_change": {"furthest_move": "O by 0.49 Å", "bonds_broken": "1 Ga–O"}, "saddle": {"its_unstable_mode_moves_most": "H", "hydrogen": [{"nearest_O_Å": 1.18, "next_O_Å": 1.24, "between_those_O_Å": 2.33, "nearest_O's_metals": "Ga at 1.97 Å (5 O), In at 2.15 Å (5 O), In at 2.30 Å (5 O)", "Bader_charge_e": 0.62}], "atoms_within_3.5_Å_of_the_moving_H_xyz": "H 0.00 0.00 0.00; O 0.00 -0.10 1.18; O -0.47 0.50 -1.03; Ga -1.51 1.13 0.85; Ga -1.55 -0.70 -1.83; In 2.03 0.31 1.74; O 1.99 1.85 0.13; Zn 0.11 2.56 -1.37; O -0.93 2.83 0.33; O 2.97 -1.09 0.41; Zn 2.68 1.17 -1.56; O -0.61 -2.06 -2.58; O -1.95 0.82 2.61; O -3.19 1.27 0.10; In -0.67 -0.66 3.31; O -3.08 -1.34 -0.92", "imaginary_wavenumber_cm⁻¹": 828}, "end": {"hydrogen_is": "a hydroxyl", "hydrogen": [{"nearest_O_Å": 0.987, "next_O_Å": 1.71, "between_those_O_Å": 2.58, "nearest_O's_metals": "Ga at 1.83 Å (4 O), Zn at 2.18 Å (6 O)", "Bader_charge_e": 0.62}]}, "end_over_the_start_eV": {"r²SCAN": 0.05, "HSE06": 0.06, "DD-PBE0": 0.06, "HISS": 0.06, "HSE06, relaxed": 0.07}, "barrier_eV": {"r²SCAN": 0.3, "HSE06": 0.31, "DD-PBE0": 0.32, "HISS": 0.35, "HSE06, relaxed": 0.31}, "barrier's_range_across_methods": {"eV": 0.05, "percent_of_their_mean": 16}, "zero-point_change_eV": -0.11, "rates": {"100 °C": {"prefactor_THz": 160.0, "log10_of_the_rate_per_second": {"r²SCAN": 10.2, "HSE06": 10.0, "DD-PBE0": 9.9, "HISS": 9.5, "HSE06, relaxed": 10.0}, "range_in_decades": 0.7, "H's_rate_over_D's": 4.2}, "250 °C": {"prefactor_THz": 52.0, "log10_of_the_rate_per_second": {"r²SCAN": 10.9, "HSE06": 10.7, "DD-PBE0": 10.7, "HISS": 10.4, "HSE06, relaxed": 10.7}, "range_in_decades": 0.5, "H's_rate_over_D's": 2.9}, "400 °C": {"prefactor_THz": 28.0, "log10_of_the_rate_per_second": {"r²SCAN": 11.2, "HSE06": 11.1, "DD-PBE0": 11.1, "HISS": 10.8, "HSE06, relaxed": 11.1}, "range_in_decades": 0.4, "H's_rate_over_D's": 2.3}}}, {"hop": "the proton moves to another O", "saddles_on_the_way": 3, "at_the_highest": "H turns on its O", "H_moves_Å": [3.06], "film's_change": {"furthest_move": "O by 1.96 Å", "move_over_0.5_Å": "13 O, 4 Zn, 3 Ga and 1 In", "bonds_broken": "1 In–O, 1 Ga–O and 6 Zn–O", "bonds_made": "2 In–O, 1 Ga–O and 5 Zn–O"}, "saddle": {"its_unstable_mode_moves_most": "H", "hydrogen": [{"nearest_O_Å": 0.97, "next_O_Å": 2.11, "between_those_O_Å": 2.76, "nearest_O's_metals": "In at 2.16 Å (5 O), In at 2.33 Å (5 O), In at 2.59 Å (6 O)", "Bader_charge_e": 0.56}], "atoms_within_3.5_Å_of_the_moving_H_xyz": "H 0.00 0.00 0.00; O -0.16 0.12 0.95; O 1.08 1.40 -1.16; O -1.07 -0.67 -1.77; Zn 0.97 -0.42 -2.00; Ga -2.21 0.30 -0.63; In 1.82 -0.62 1.40; O 1.96 -1.51 -0.58; In -0.14 2.62 0.29; O -1.61 2.01 -1.07; In -1.25 -1.66 2.00; O -2.67 -0.78 0.77; O 0.74 -2.25 2.19; O 0.97 2.38 2.02; Zn -0.30 2.01 -2.70", "imaginary_wavenumber_cm⁻¹": 214}, "end": {"hydrogen_is": "a hydroxyl", "hydrogen": [{"nearest_O_Å": 0.987, "next_O_Å": 1.74, "between_those_O_Å": 2.72, "nearest_O's_metals": "Zn at 1.94 Å (5 O), Zn at 2.05 Å (4 O), Zn at 2.26 Å (5 O)", "Bader_charge_e": 0.57}]}, "end_over_the_start_eV": {"r²SCAN": 0.23, "HSE06": 0.1, "DD-PBE0": 0.06, "HISS": -0.1, "HSE06, relaxed": 0.09}, "barrier_eV": {"r²SCAN": 0.57, "HSE06": 0.54, "DD-PBE0": 0.51, "HISS": 0.37, "HSE06, relaxed": 0.53}, "barrier's_range_across_methods": {"eV": 0.2, "percent_of_their_mean": 40}, "zero-point_change_eV": 0.06, "other_saddles_that_slow_it": [{"over_r²SCAN's_highest_eV": {"r²SCAN": -0.09, "HSE06": -0.12, "DD-PBE0": -0.14, "HISS": -0.16}, "imaginary_wavenumber_cm⁻¹": 42, "zero-point_change_eV": 0.1, "prefactor_THz": {"100 °C": 0.0032, "250 °C": 0.0049, "400 °C": 0.0058}}], "rates": {"100 °C": {"prefactor_THz": 0.029, "log10_of_the_rate_per_second": {"r²SCAN": 2.6, "HSE06": 3.1, "DD-PBE0": 3.5, "HISS": 5.4, "HSE06, relaxed": 3.1}, "range_in_decades": 2.9, "H's_rate_over_D's": 1.1}, "250 °C": {"prefactor_THz": 0.036, "log10_of_the_rate_per_second": {"r²SCAN": 4.8, "HSE06": 5.2, "DD-PBE0": 5.5, "HISS": 6.9, "HSE06, relaxed": 5.2}, "range_in_decades": 2.1, "H's_rate_over_D's": 1.1}, "400 °C": {"prefactor_THz": 0.04, "log10_of_the_rate_per_second": {"r²SCAN": 6.0, "HSE06": 6.3, "DD-PBE0": 6.6, "HISS": 7.7, "HSE06, relaxed": 6.3}, "range_in_decades": 1.7, "H's_rate_over_D's": 1.1}}, "notes": ["Its rates, and H's over D's (in r²SCAN), count the other saddle given too, while the barrier and the prefactor beside them are those of r²SCAN's highest alone. A height over it is from single points at both saddles, as the search left them, with spin tested only at a narrow gap. Relaxed HSE06 takes HSE06's."]}, {"hop": "the proton moves to another O", "saddles_on_the_way": 5, "at_the_highest": "H turns on its O", "H_moves_Å": [4.21], "film's_change": {"furthest_move": "O by 2.60 Å", "move_over_0.5_Å": "12 O, 4 Zn, 2 Ga and 1 In", "bonds_broken": "1 In–O, 1 Ga–O and 5 Zn–O", "bonds_made": "3 In–O, 1 Ga–O and 4 Zn–O"}, "saddle": {"its_unstable_mode_moves_most": "H", "hydrogen": [{"nearest_O_Å": 0.97, "next_O_Å": 1.97, "between_those_O_Å": 2.71, "nearest_O's_metals": "In at 2.16 Å (5 O), Ga at 2.31 Å (5 O), In at 2.35 Å (5 O)", "Bader_charge_e": 0.57}], "atoms_within_3.5_Å_of_the_moving_H_xyz": "H 0.00 0.00 0.00; O -0.46 -0.83 0.18; O 0.56 1.45 1.21; O 0.77 0.67 -1.78; In -0.51 2.10 -0.46; In 1.51 -1.55 0.70; Ga -2.31 -0.55 -1.17; O -1.89 1.22 -1.70; Zn 0.61 -1.23 -2.51; In -0.31 0.56 2.88; O 2.97 -0.13 0.35; Zn 2.55 1.17 -1.40; O -1.36 -1.48 -2.46; O 1.68 -2.39 -1.26; In -1.56 -2.48 1.44; Zn 2.52 1.49 1.45; O -2.93 -1.63 0.18; O 1.38 -0.93 3.08", "imaginary_wavenumber_cm⁻¹": 670}, "end": {"hydrogen_is": "a hydroxyl", "hydrogen": [{"nearest_O_Å": 0.968, "next_O_Å": 2.3, "between_those_O_Å": 3.22, "nearest_O's_metals": "Ga at 1.94 Å (5 O), In at 2.20 Å (6 O)", "Bader_charge_e": 0.57}]}, "end_over_the_start_eV": {"r²SCAN": 0.09, "HSE06": 0.02, "DD-PBE0": -0.03, "HISS": -0.18, "HSE06, relaxed": 0.01}, "barrier_eV": {"r²SCAN": 0.84, "HSE06": 0.75, "DD-PBE0": 0.71, "HISS": 0.54, "HSE06, relaxed": 0.74}, "barrier's_range_across_methods": {"eV": 0.29, "percent_of_their_mean": 41}, "zero-point_change_eV": 0.06, "rates": {"100 °C": {"prefactor_THz": 0.093, "log10_of_the_rate_per_second": {"r²SCAN": -0.4, "HSE06": 0.9, "DD-PBE0": 1.4, "HISS": 3.6, "HSE06, relaxed": 1.0}, "range_in_decades": 4.0, "H's_rate_over_D's": 1.6}, "250 °C": {"prefactor_THz": 0.11, "log10_of_the_rate_per_second": {"r²SCAN": 3.0, "HSE06": 3.9, "DD-PBE0": 4.2, "HISS": 5.8, "HSE06, relaxed": 3.9}, "range_in_decades": 2.8, "H's_rate_over_D's": 1.5}, "400 °C": {"prefactor_THz": 0.12, "log10_of_the_rate_per_second": {"r²SCAN": 4.8, "HSE06": 5.5, "DD-PBE0": 5.8, "HISS": 7.0, "HSE06, relaxed": 5.5}, "range_in_decades": 2.2, "H's_rate_over_D's": 1.5}}}]}, {"charge": "−1", "start": {"hydrogen_is": "H on metal", "hydrogen": [{"nearest_O_Å": 2.464, "its_metals": "In at 1.72 Å (4 O)", "Bader_charge_e": -0.32}]}, "search": "22 relaxations at neighbouring places, 15 NEBs and 25 saddles", "hops": [{"hop": "from H on metal to a hydroxyl", "saddles_on_the_way": 1, "H_moves_Å": [1.6], "film's_change": {"furthest_move": "O by 0.45 Å", "bonds_made": "1 Ga–O"}, "saddle": {"its_unstable_mode_moves_most": "H", "hydrogen": [{"nearest_O_Å": 1.451, "its_metals": "In at 1.95 Å (4 O), In at 2.40 Å (5 O)", "Bader_charge_e": 0.03}], "atoms_within_3.5_Å_of_the_moving_H_xyz": "H 0.00 0.00 0.00; O 1.44 0.08 0.12; In -1.79 0.76 0.06; Zn 1.10 0.43 2.06; In 1.15 1.97 -0.75; O -0.74 2.90 -0.75; O 1.01 2.40 1.79; O 1.36 1.02 -2.68; Zn 3.23 -1.00 0.39; O -0.20 -0.14 3.42; O -2.04 2.19 1.75", "imaginary_wavenumber_cm⁻¹": 1099}, "end": {"hydrogen_is": "a hydroxyl", "hydrogen": [{"nearest_O_Å": 0.969, "next_O_Å": 2.83, "between_those_O_Å": 2.9, "nearest_O's_metals": "Zn at 2.08 Å (4 O), Zn at 2.13 Å (5 O), In at 2.25 Å (5 O)", "Bader_charge_e": 0.57}], "trapped_electrons": {"of_the_highest_filled_level": "In with 3 O has 33% (and gains 0.90 e), In with 5 O has 5% (and gains 0.15 e)", "closest_of_those_metals": "In–In at 3.10 Å, against 3.28 in the perfect film"}}, "end_over_the_start_eV": {"r²SCAN": -0.45, "HSE06": -0.42, "DD-PBE0": -0.35, "HISS": -0.16, "HSE06, relaxed": -0.42}, "barrier_eV": {"r²SCAN": 0.5, "HSE06": 0.6, "DD-PBE0": 0.69, "HISS": 0.9, "HSE06, relaxed": 0.62}, "barrier's_range_across_methods": {"eV": 0.39, "percent_of_their_mean": 59}, "zero-point_change_eV": -0.09, "rates": {"100 °C": {"prefactor_THz": 100.0, "log10_of_the_rate_per_second": {"r²SCAN": 7.2, "HSE06": 5.8, "DD-PBE0": 4.7, "HISS": 1.9, "HSE06, relaxed": 5.7}, "range_in_decades": 5.3, "H's_rate_over_D's": 3.0}, "250 °C": {"prefactor_THz": 37.0, "log10_of_the_rate_per_second": {"r²SCAN": 8.7, "HSE06": 7.7, "DD-PBE0": 7.0, "HISS": 4.9, "HSE06, relaxed": 7.6}, "range_in_decades": 3.8, "H's_rate_over_D's": 2.0}, "400 °C": {"prefactor_THz": 24.0, "log10_of_the_rate_per_second": {"r²SCAN": 9.6, "HSE06": 8.8, "DD-PBE0": 8.2, "HISS": 6.7, "HSE06, relaxed": 8.7}, "range_in_decades": 2.9, "H's_rate_over_D's": 1.7}}}, {"hop": "H moves among the metals, but ends on the same ones", "saddles_on_the_way": 1, "H_moves_Å": [1.66], "film's_change": {"furthest_move": "O by 1.76 Å", "move_over_0.5_Å": "4 O, 1 In and 1 Zn", "bonds_broken": "1 In–O and 2 Zn–O", "bonds_made": "2 In–O, 1 Ga–O and 2 Zn–O"}, "saddle": {"its_unstable_mode_moves_most": "O", "hydrogen": [{"nearest_O_Å": 2.666, "its_metals": "In at 1.71 Å (4 O)", "Bader_charge_e": -0.28}], "moving_O's_metals": "Zn at 1.87 Å (4 O), In at 2.02 Å (5 O)", "atoms_within_3.5_Å_of_the_moving_O_xyz": "O 0.00 0.00 0.00; Zn 0.07 -0.08 1.87; In 0.02 1.55 -1.31; H -2.12 -1.19 -1.09; O -0.28 1.85 2.25; In -2.93 -0.02 -0.14; O 1.65 -1.36 2.21; O 0.46 0.37 -3.04; Zn 2.56 -1.72 0.50; O -2.07 2.29 -0.97; Ga 1.93 -0.62 -2.65; O 1.78 2.69 -0.97", "imaginary_wavenumber_cm⁻¹": 136}, "end": {"hydrogen_is": "H on metal", "hydrogen": [{"nearest_O_Å": 2.791, "its_metals": "In at 1.75 Å (4 O)", "Bader_charge_e": -0.35}]}, "end_over_the_start_eV": {"r²SCAN": 0.46, "HSE06": 0.52, "DD-PBE0": 0.53, "HISS": 0.62, "HSE06, relaxed": 0.51}, "barrier_eV": {"r²SCAN": 0.7, "HSE06": 0.76, "DD-PBE0": 0.79, "HISS": 0.9, "HSE06, relaxed": 0.76}, "barrier's_range_across_methods": {"eV": 0.2, "percent_of_their_mean": 26}, "zero-point_change_eV": -0.04, "rates": {"100 °C": {"prefactor_THz": 6.4, "log10_of_the_rate_per_second": {"r²SCAN": 3.3, "HSE06": 2.5, "DD-PBE0": 2.1, "HISS": 0.6, "HSE06, relaxed": 2.5}, "range_in_decades": 2.7, "H's_rate_over_D's": 1.0}, "250 °C": {"prefactor_THz": 5.6, "log10_of_the_rate_per_second": {"r²SCAN": 6.0, "HSE06": 5.4, "DD-PBE0": 5.1, "HISS": 4.1, "HSE06, relaxed": 5.4}, "range_in_decades": 1.9, "H's_rate_over_D's": 1.0}, "400 °C": {"prefactor_THz": 5.3, "log10_of_the_rate_per_second": {"r²SCAN": 7.5, "HSE06": 7.0, "DD-PBE0": 6.8, "HISS": 6.0, "HSE06, relaxed": 7.0}, "range_in_decades": 1.5, "H's_rate_over_D's": 1.0}}}]}], "note_on_the_runs": "A run of rough relaxations has up to four, with the time of all and the steps of the longest.", "run_times": ["rough r²SCAN relaxations of a search, in our DFT code, 10 runs (169 atoms): 62 to 493 s each on 8 vCPUs (AMD EPYC).", "rough r²SCAN bands, with their saddles and descents, in our DFT code, 55 runs (169 atoms): 202 to 1,781 s each on 8 vCPUs (AMD EPYC).", "r²SCAN saddle search and single point, in our DFT code, 5 runs (169 atoms): 284 to 412 s each on 8 vCPUs (AMD EPYC, Intel Xeon).", "single points in HSE06, DD-PBE0, HISS, with the search for lower states, in our DFT code, 10 runs (169 atoms): 38 to 53 s each on one H200.", "HSE06 saddle search and single point, in our DFT code, 5 runs (169 atoms): 32 to 43 s each on one H200.", "r²SCAN relaxation and single point, in our DFT code, 5 runs (169 atoms): 182 to 322 s each on 8 vCPUs (AMD EPYC).", "HSE06 relaxation and single point, in our DFT code, 5 runs (169 atoms): 22 to 35 s each on one H200.", "the whole cell's rough r²SCAN force constants, by finite differences, in our DFT code, 7 runs (169 atoms): 178 to 467 s each on one H200.", "the whole cell's rough r²SCAN force constants, by finite differences, in our DFT code, 3 runs (169 atoms): 182 to 230 s each on one H100.", "single points in r²SCAN, HSE06, DD-PBE0, HISS, with the search for lower states, in our DFT code, 5 runs (169 atoms): 43 to 58 s each on one H100."]}